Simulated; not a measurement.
{"formula": "V2NiRh9", "space_group": "P4/mmm", "property": "magnetic ground state among collinear orders", "method": {"name": "r²SCAN", "program": "dft", "known_error": "On metals of V to Ni other than oxides and halides in our tests, it told rightly whether a magnet has a net moment or is an antiferromagnet in 82 of 96, made strong magnets' net moments 14% too large on average, and gave moments to 13 of 22 that have no magnetic order. Its competing phases and elements may have used any of our builds. Put on one zero, their energies agreed within 0.13 meV per atom in nine of ten, but about one magnetic run in fifty ended in another state."}, "notes": ["The moments are spins alone, and a site's is that within a sphere whose radius is about 0.4 of its atom's shortest bond.", "Plain r²SCAN's moments in the antiferromagnetic metals that we tested were about right where the measured ones are large, but 1 to 2 μB too high where those are about 2 μB or less. Plain r²SCAN also gives moments, small or large, to many metals that have no magnetic order."], "caution": "Some of these results are doubtful; see the notes after them.", "values": {"magnetic_order": "antiferromagnetic", "kind_of_order_is_decided_in_this_method": true, "net_moment_μB_per_formula_unit": 0.0, "site_moments_μB": {"Ni": [0.7, -0.7]}, "list_of_orders": [{"order": "the ground state's order (spins opposed in half of the Ni–Ni pairs at 3.77 Å and all at 11.27 Å)", "energy_meV_per_magnetic_atom": -10.7}, {"order": "spins opposed in half of the Ni–Ni pairs at 3.77 Å and none at 11.27 Å", "energy_meV_per_magnetic_atom": -7.5}, {"order": "spins opposed in none of the Ni–Ni pairs at 3.77 Å and all at 11.27 Å", "energy_meV_per_magnetic_atom": -0.6}, {"order": "parallel spins", "energy_meV_per_magnetic_atom": 0}]}, "structure": {"cell": {"a": 3.766, "c": 11.267}, "sites": [["V", "2g", 0, 0, 0.3282], ["Ni", "1a", 0, 0, 0], ["Rh", "1c", 0.5, 0.5, 0], ["Rh", "2e", 0, 0.5, 0.5], ["Rh", "2h", 0.5, 0.5, 0.3339], ["Rh", "4i", 0, 0.5, 0.1685]], "relaxed_in": "r²SCAN", "starting_structure": "a calculated one from the Alexandria database"}, "ground_state": {"method": "r²SCAN", "program": "dft", "energy_above_hull_meV_per_atom": 19}, "notes_on_the_results": {"notes": ["By their coarse meshes of k-points, the list's energies can be several meV off.", "Spins are opposed in half of the Ni–Ni pairs at 3.77 Å and in all at 5.33 Å. The spins form alternating (101) layers, 3.6 Å apart.", "This is the lowest state found from seven collinear starts. The list's distances and energies, per Ni, are from rougher runs with fewer k-points, on the structure relaxed from parallel spins. With the two compared states relaxed and with the full k-points, this state lies 9.5 meV per Ni below parallel spins. The list leaves out the state without moments, which lies at +6.7."]}}